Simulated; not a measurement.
{"formula": "RbK2PuI6", "space_group": "R3", "property": "band gap", "method": {"name": "HSE06, without phonons or spin–orbit coupling", "program": "dft", "known_error": "We have no test on such magnets, and in our tests on four magnetic dioxides of actinides HSE06 missed the measured gap by 0.3 eV on average."}, "notes": ["The least direct gap is taken within one spin.", "Spin–orbit coupling, which is left out, splits a partly filled f shell, and may change this gap markedly.", "Coordinates of k are in the reciprocal axes of the conventional cell.", "The remaining notes are on the crystal's structure and ground state.", "A partly filled 5f shell has several states in r²SCAN, and a calculation can end in one that is up to 0.1 eV per atom above the lowest, with another gap and another ranking of the magnetic orders.", "r²SCAN puts the filled 5f levels of plutonium too high and the empty ones too low, so the real gap may be much wider than r²SCAN's, as it was by 1.5 to 2 eV in our tests of three dioxides.", "r²SCAN+rVV10 can choose the wrong magnetic order, or give one to a crystal that really has none."], "caution": "The crystal's structure or ground state is in some doubt; see the notes after the results.", "values": {"band_gap_eV": 3.0, "gap_type": "indirect", "valence_top_at": "Γ", "conduction_bottom_at": "zone-boundary point k = (0.5, 0, 0.5)", "least_direct_gap_eV": 3.04, "least_direct_gap_at": "Γ", "band_gap_with_spin_orbit_eV": null}, "structure": {"cell": {"a": 8.658, "c": 22.349}, "sites": [["Rb", "3a", 0, 0, 0], ["K", "3a", 0, 0, 0.1985], ["K", "3a", 0, 0, 0.7167], ["Pu", "3a", 0, 0, 0.514], ["I", "9b", 0.0534, 0.3522, 0.1033], ["I", "9b", 0.0567, 0.6772, 0.2668]], "relaxed_in": "r²SCAN+rVV10", "starting_structure": "a calculated one from the Alexandria database"}, "ground_state": {"method": "r²SCAN+rVV10", "program": "dft", "energy_above_hull_meV_per_atom": 55, "band_gap_eV": 1.07, "band_gap_with_spin_orbit_eV": 0.91, "magnetic_order": "ferromagnetic", "kind_of_order_is_decided_in_this_method": false}, "notes_on_the_results": {"notes": ["Both edges belong to the majority spin.", "HSE06 with spin–orbit coupling isn't set up here for magnets. The change that the coupling makes in r²SCAN+rVV10 would leave a gap of 2.84 eV, but what it does to this partly filled shell there needn't hold in HSE06.", "The remaining notes are on the crystal's structure and ground state.", "The ground state's moments on plutonium are the spins alone, without the orbital moments that spin–orbit coupling brings. The real moments on plutonium, and their order, may be quite different, or they may vanish.", "The magnetic order is undecided, since the lowest states are too close to rank with confidence.", "A distortion to a lower symmetry strains the crystal by up to 0.2% and shifts atoms by up to 0.02 Å, which is averaged out in the structure that is given."]}, "run_times": {"this_property": ["HSE06 single point with band energies, 2 runs (10 atoms, 3×3×3 k-mesh, bands at 9 k-points, spin-polarised): 17 to 18 min each on 32 vCPUs (Intel Xeon).", "PBEsol+U single point, 2 runs (10 atoms, 8 k-points, spin-polarised): 37 s to 5.1 min each on 4 vCPUs (Intel Xeon).", "PBEsol+U search for the lowest filling of the orbitals (10 atoms, 8 k-points, spin-polarised, light settings): 4.6 min on 4 vCPUs (Intel Xeon).", "Together these used 20 vCPU-hours."]}}